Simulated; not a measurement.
{"series": "Ions by the loss of OH from HfClₙ(OH), in the gas", "what_changes": "the number of Cl ligands, n", "about": "These values are gathered from the members' own records, and the series may have further members that aren't given here. A pair of members is compared in the methods that have both. The methods disagree on it if two put it in opposite orders, each by more than any stated margin, and it's otherwise too close to tell if one is within that margin. Signs are counted likewise. A percentage is null where the mean size is within the margin. Agreement between methods doesn't show that they're right.", "quantities": [{"quantity": "the threshold at 0 K of dissociative attachment, with the electron on what is lost, in eV", "methods_and_checks": ["A threshold is the least energy that an electron has to bring for the parts at rest, with no barrier or resonance calculated, and a negative one means that the step gives out energy. Single points in PySCF, in a triple-zeta basis with diffuse functions (quadruple zeta for CCSD(T)), on ωB97X-D3(BJ) structures, with a shared spin–orbit shift and, unless the value is vertical, zero-point energy. A member may never have been made. Each ion has the lowest form that any start reached. Other isomers weren't searched for, and may lie lower. Thresholds of attachment aren't checked against measurements."], "members": [{"member": "e⁻ + Hf(OH) → Hf + OH⁻", "note": "One determinant may give only part of the spin–orbit lowering of the free Hf, so thresholds that produce it may be too high.", "ωB97M-V": 3.93, "PBE0-D3(BJ)": 3.98, "r²SCAN-D4": 4.01, "B2GP-PLYP-D3(BJ)": 3.94, "CCSD(T)": 3.96}, {"member": "e⁻ + HfCl(OH) → HfCl + OH⁻", "note": "In the reference determinant of B2GP-PLYP-D3(BJ), HfCl is a mixture of spins (⟨S²⟩ is 0.90, against 0.75 for a pure doublet), which makes B2GP-PLYP-D3(BJ) less sure.", "ωB97M-V": 4.06, "PBE0-D3(BJ)": 4.02, "r²SCAN-D4": 4.17, "B2GP-PLYP-D3(BJ)": 4.1, "CCSD(T)": 4.04}, {"member": "e⁻ + HfCl2(OH) → HfCl2 + OH⁻", "note": "In the reference determinant of CCSD(T), HfCl2 is a mixture of spins (⟨S²⟩ is 0.51, against 0.00 for a pure singlet), which makes CCSD(T) and B2GP-PLYP-D3(BJ) less sure.", "ωB97M-V": 3.84, "PBE0-D3(BJ)": 4.07, "r²SCAN-D4": 4.2, "B2GP-PLYP-D3(BJ)": 3.99, "CCSD(T)": 3.87}, {"member": "e⁻ + HfCl3(OH) → HfCl3 + OH⁻", "ωB97M-V": 4.08, "PBE0-D3(BJ)": 4.05, "r²SCAN-D4": 4.06, "B2GP-PLYP-D3(BJ)": 4.07, "CCSD(T)": 4.02}], "agreement": {"margin": 0.05, "all methods": {"on_each_member's_sign": {"agree": 4, "disagree": 0}, "on_each_pair's_order": {"agree": 0, "disagree": 2, "too_close_to_tell": 4}}, "PBE0-D3(BJ) against ωB97M-V": {"on_each_member's_sign": {"agree": 4, "disagree": 0}, "on_each_pair's_order": {"agree": 1, "disagree": 1, "too_close_to_tell": 4}, "mean_difference": 0.0525, "mean_absolute_difference_as_percent_of_the_mean_size": 2.2, "mean_absolute_difference_in_changes_between_members_as_percent_of_their_mean_size": 104.7}, "r²SCAN-D4 against ωB97M-V": {"on_each_member's_sign": {"agree": 4, "disagree": 0}, "on_each_pair's_order": {"agree": 1, "disagree": 2, "too_close_to_tell": 3}, "mean_difference": 0.132, "mean_absolute_difference_as_percent_of_the_mean_size": 3.6, "mean_absolute_difference_in_changes_between_members_as_percent_of_their_mean_size": 137.6}, "B2GP-PLYP-D3(BJ) against ωB97M-V": {"on_each_member's_sign": {"agree": 4, "disagree": 0}, "on_each_pair's_order": {"agree": 4, "disagree": 0, "too_close_to_tell": 2}, "mean_difference": 0.0475, "mean_absolute_difference_as_percent_of_the_mean_size": 1.3, "mean_absolute_difference_in_changes_between_members_as_percent_of_their_mean_size": 60.0}, "CCSD(T) against ωB97M-V": {"on_each_member's_sign": {"agree": 4, "disagree": 0}, "on_each_pair's_order": {"agree": 5, "disagree": 0, "too_close_to_tell": 1}, "mean_difference": -0.005, "mean_absolute_difference_as_percent_of_the_mean_size": 0.9, "mean_absolute_difference_in_changes_between_members_as_percent_of_their_mean_size": 37.6}}}, {"quantity": "the threshold at 0 K of dissociative ionisation, in eV", "methods_and_checks": ["A threshold is the least energy that an electron has to bring for the parts at rest, with no barrier or resonance calculated, and a negative one means that the step gives out energy. Single points in PySCF, in a triple-zeta basis with diffuse functions (quadruple zeta for CCSD(T)), on ωB97X-D3(BJ) structures, with a shared spin–orbit shift and, unless the value is vertical, zero-point energy. A member may never have been made. Each ion has the lowest form that any start reached. Other isomers weren't searched for, and may lie lower. The check that follows covers only the members that are marked as within it. On 16 measured thresholds of dissociative ionisation (of halomethanes, three hydrides and three carbonyls), ωB97M-V is off by a mean of 0.25 eV (2.1%), which passes the limit of 3% that was set beforehand, as do its trends."], "members": [{"member": "e⁻ + Hf(OH) → Hf⁺ + OH + 2 e⁻", "note": "In ωB97M-V, Hf⁺ is a mixture of spins (⟨S²⟩ is 0.91, against 0.75 for a pure doublet), and no energy is corrected for that. One determinant may give only part of the spin–orbit lowering of the free Hf⁺, so thresholds that produce it may be too high.", "ωB97M-V": 12.1, "PBE0-D3(BJ)": 12.13, "r²SCAN-D4": 12.17, "B2GP-PLYP-D3(BJ)": 12.17, "CCSD(T)": 12.17}, {"member": "e⁻ + HfCl(OH) → HfCl⁺ + OH + 2 e⁻", "note": "In ωB97M-V, HfCl⁺ is a mixture of spins (⟨S²⟩ is 0.39, against 0.00 for a pure singlet), and no energy is corrected for that.", "ωB97M-V": 12.75, "PBE0-D3(BJ)": 12.52, "r²SCAN-D4": 12.61, "B2GP-PLYP-D3(BJ)": 12.81, "CCSD(T)": 12.89}, {"member": "e⁻ + HfCl2(OH) → HfCl2⁺ + OH + 2 e⁻", "ωB97M-V": 13.21, "PBE0-D3(BJ)": 13.05, "r²SCAN-D4": 13.16, "B2GP-PLYP-D3(BJ)": 13.19, "CCSD(T)": 13.27}, {"member": "e⁻ + HfCl3(OH) → HfCl3⁺ + OH + 2 e⁻", "ωB97M-V": 13.56, "PBE0-D3(BJ)": 13.38, "r²SCAN-D4": 13.45, "B2GP-PLYP-D3(BJ)": 13.56, "CCSD(T)": 13.6}], "agreement": {"margin": 0.05, "all methods": {"on_each_member's_sign": {"agree": 4, "disagree": 0}, "on_each_pair's_order": {"agree": 6, "disagree": 0}}, "PBE0-D3(BJ) against ωB97M-V": {"on_each_member's_sign": {"agree": 4, "disagree": 0}, "on_each_pair's_order": {"agree": 6, "disagree": 0}, "mean_difference": -0.135, "mean_absolute_difference_as_percent_of_the_mean_size": 1.2, "mean_absolute_difference_in_changes_between_members_as_percent_of_their_mean_size": 16.5}, "r²SCAN-D4 against ωB97M-V": {"on_each_member's_sign": {"agree": 4, "disagree": 0}, "on_each_pair's_order": {"agree": 6, "disagree": 0}, "mean_difference": -0.0575, "mean_absolute_difference_as_percent_of_the_mean_size": 0.7, "mean_absolute_difference_in_changes_between_members_as_percent_of_their_mean_size": 14.3}, "B2GP-PLYP-D3(BJ) against ωB97M-V": {"on_each_member's_sign": {"agree": 4, "disagree": 0}, "on_each_pair's_order": {"agree": 6, "disagree": 0}, "mean_difference": 0.0275, "mean_absolute_difference_as_percent_of_the_mean_size": 0.3, "mean_absolute_difference_in_changes_between_members_as_percent_of_their_mean_size": 6.8}, "CCSD(T) against ωB97M-V": {"on_each_member's_sign": {"agree": 4, "disagree": 0}, "on_each_pair's_order": {"agree": 6, "disagree": 0}, "mean_difference": 0.0775, "mean_absolute_difference_as_percent_of_the_mean_size": 0.6, "mean_absolute_difference_in_changes_between_members_as_percent_of_their_mean_size": 6.4}}}, {"quantity": "the threshold at 0 K of dissociative attachment, with the electron on what remains, in eV", "methods_and_checks": ["A threshold is the least energy that an electron has to bring for the parts at rest, with no barrier or resonance calculated, and a negative one means that the step gives out energy. Single points in PySCF, in a triple-zeta basis with diffuse functions (quadruple zeta for CCSD(T)), on ωB97X-D3(BJ) structures, with a shared spin–orbit shift and, unless the value is vertical, zero-point energy. A member may never have been made. Each ion has the lowest form that any start reached. Other isomers weren't searched for, and may lie lower. Thresholds of attachment aren't checked against measurements."], "members": [{"member": "e⁻ + HfCl(OH) → HfCl⁻ + OH", "ωB97M-V": 5.44, "PBE0-D3(BJ)": 5.09, "r²SCAN-D4": 5.19, "B2GP-PLYP-D3(BJ)": 5.48, "CCSD(T)": 5.44}, {"member": "e⁻ + HfCl2(OH) → HfCl2⁻ + OH", "ωB97M-V": 4.29, "PBE0-D3(BJ)": 4.37, "r²SCAN-D4": 4.58, "B2GP-PLYP-D3(BJ)": 4.38, "CCSD(T)": 4.31}, {"member": "e⁻ + HfCl3(OH) → HfCl3⁻ + OH", "ωB97M-V": 4.45, "PBE0-D3(BJ)": 4.43, "r²SCAN-D4": 4.57, "B2GP-PLYP-D3(BJ)": 4.48, "CCSD(T)": 4.36}], "agreement": {"margin": 0.05, "all methods": {"on_each_member's_sign": {"agree": 3, "disagree": 0}, "on_each_pair's_order": {"agree": 2, "disagree": 0, "too_close_to_tell": 1}}, "PBE0-D3(BJ) against ωB97M-V": {"on_each_member's_sign": {"agree": 3, "disagree": 0}, "on_each_pair's_order": {"agree": 3, "disagree": 0}, "mean_difference": -0.0967, "mean_absolute_difference_as_percent_of_the_mean_size": 3.2, "mean_absolute_difference_in_changes_between_members_as_percent_of_their_mean_size": 37.4}, "r²SCAN-D4 against ωB97M-V": {"on_each_member's_sign": {"agree": 3, "disagree": 0}, "on_each_pair's_order": {"agree": 2, "disagree": 0, "too_close_to_tell": 1}, "mean_difference": 0.0533, "mean_absolute_difference_as_percent_of_the_mean_size": 4.7, "mean_absolute_difference_in_changes_between_members_as_percent_of_their_mean_size": 47.0}, "B2GP-PLYP-D3(BJ) against ωB97M-V": {"on_each_member's_sign": {"agree": 3, "disagree": 0}, "on_each_pair's_order": {"agree": 3, "disagree": 0}, "mean_difference": 0.0533, "mean_absolute_difference_as_percent_of_the_mean_size": 1.1, "mean_absolute_difference_in_changes_between_members_as_percent_of_their_mean_size": 5.2}, "CCSD(T) against ωB97M-V": {"on_each_member's_sign": {"agree": 3, "disagree": 0}, "on_each_pair's_order": {"agree": 2, "disagree": 0, "too_close_to_tell": 1}, "mean_difference": -0.0233, "mean_absolute_difference_as_percent_of_the_mean_size": 0.8, "mean_absolute_difference_in_changes_between_members_as_percent_of_their_mean_size": 9.6}}}]}